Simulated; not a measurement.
{"material": "AlN with In on 8.33% of the cation sites, as a (0001) film at +3% biaxial strain", "series": ["AlN with 4 X on cation sites, in a cell of 48 formula units, as a film at +3% strain: the element X changes", "AlN with 4 In on cation sites, in a cell of 48 formula units, as a film: the strain changes", "AlN with n In on cation sites, in a cell of 48 formula units, as a film at +3% strain: the number n changes"], "method": "Plane-wave PAW DFT in our DFT code, with static nuclei, in a neutral periodic cell of 48 formula units, Al44In4N48. Structures were searched with the learned potential PET-MAD, which also proposed the steps, and relaxed on r²SCAN+rVV10's forces at the k-point (¼, ¼, ¼). Values in r²SCAN, PBEsol and LDA are each relaxed again in that functional, on its own lattice, and HSE06's are single points on the r²SCAN+rVV10 structures. Energies, gaps and charges are taken on four k-points that include Γ, after a search for lower electronic states, which also tries spin in the main method, and in the others if the gap is narrow. A gap is between the last filled and the first empty level there, a defect's included. The smooth cutoff is centred at 570 eV, or 510 eV in HSE06. The film is a bulk cell with no surfaces, whose plane is held at this strain from the same composition's stress-free wurtzite phase (positive is tensile). Its height is free. The cations are in one fixed quasi-random arrangement. Coordinations are Hoppe's effective ones, with their weighted bond lengths. The dopants' and vacancies' sites aren't searched again in the reversed state, so it can differ in energy. Uniform reversal is a climbing elastic band on which the columns of atoms along c are held in step. The atoms are otherwise free. A barrier is its top over the starting state. That top wasn't tested for a second unstable direction, so a lower way may lie beside it. The polarisation is half the charge that a reversal moves along c, by Berry phases. Those phases, and the images' and the reversed state's energies, are at (¼, ¼, ¼). The steepest slope is the field along c at which the band's own path would run downhill throughout. Nothing is relaxed in a field, so it only estimates the intrinsic coercive field. Real films switch by nuclei and moving walls, at lower fields. The free path holds no atoms, and its barrier depends on the cell's size. It was searched with PET-MAD, on which its way between the saddles rests. The other methods have only the saddle that is highest in the main one.", "known_errors": ["The checks against measurements give mean differences, for r²SCAN+rVV10 unless another method is named. Our marks were set beforehand. A value's is in brackets, and changes between compositions or stresses have to be within 50% of their size, with 80% going the right way.", "The polarisation, against the remanent one of AlScN, AlBN, AlYN, AlGdN, GaScN and ZnMgO films: 7% off on 15 values (mark 10%); the changes are 37% off; 6 of 6 go the right way. This met our marks.", "The steepest slope of a uniform reversal's energy against its polarisation, in stress-free cells, against alloy films' coercive fields: 4.0 times as large on 9 values (mark 50%). This missed our marks. In clamped AlScN it's 6 times. Films switch by nuclei and moving walls.", "That slope's relative changes, against those of coercive fields: the changes are 39% off; 12 of 14 go the right way. This met our marks.", "Barriers have no measured values. Other dopants weren't checked, nor the effects of vacancies.", "VASP's r²SCAN+rVV10 differs by 1% on 6 barriers (of 228 meV per formula unit on average).", "In undoped crystals, on 24 barriers (of 409 meV per formula unit on average), the differences from the RPA are 3% for r²SCAN+rVV10, 4% for r²SCAN, 8% for PBEsol, 4% for LDA and 2% for HSE06.", "The free path is searched twice, the second time harder, and the lower sound one is kept. ", "Our DFT code warns that the Berry phases' mesh is coarse, but 2×2×4 k-points changed 7 polarisations by 0.2% at most.", "Another quasi-random arrangement of the dopants changed 12 uniform barriers by 4% on average, and 19 meV per formula unit at most."], "starting_state": {"r²SCAN+rVV10": {"a_A": 3.232, "c_A": 4.942, "c_over_a": 1.529, "mean_u": 0.3899, "least_and_most_buckling_of_a_column_A": [0.43, 0.59], "volume_per_cation_site_A3": 22.36, "by_element": {"Al": {"coordination": 4.0, "bond_A": 1.923, "bader_charge_e": 2.49}, "In": {"coordination": 4.0, "bond_A": 2.138, "bader_charge_e": 1.56}, "N": {"coordination": 3.9, "bond_A": 1.931, "bader_charge_e": -2.42}}, "mean_stress_in_the_plane_GPa": 12.2}, "gap_eV": {"r²SCAN+rVV10": 3.51, "HSE06": 4.28}}, "uniform_reversal": {"by the layered hexagonal structure": {"motion": "Each buckled layer flattens, and buckles the other way.", "barrier_meV_per_formula_unit": {"r²SCAN+rVV10": 258.9, "r²SCAN": 266.7, "PBEsol": 229.7, "LDA": 232.7, "HSE06": 257.9}, "polarisation_uC_per_cm2": {"r²SCAN+rVV10": 118.8, "r²SCAN": 118.9, "PBEsol": 117.5, "LDA": 119.3}, "steepest_slope_as_a_field_there_and_back_MV_per_cm": {"r²SCAN+rVV10": [26.8, 26.7], "r²SCAN": [27.3, 27.2], "PBEsol": [23.8, 23.8], "LDA": [24.6, 24.5]}, "reversed_state's_energy_meV_per_formula_unit": {"r²SCAN+rVV10": 0.1, "r²SCAN": 0.1, "PBEsol": 0.0, "LDA": 0.0}, "r²SCAN+rVV10": {"anions'_mean_travel_against_the_cations_A": 1.088, "effective_charge_of_an_anion_over_that_travel_e": -3.05, "images": {"charge_switched_uC_per_cm2": [0.0, 8.1, 19.2, 34.9, 55.7, 83.4, 118.8, 154.1, 181.8, 202.7, 218.4, 229.5, 237.6], "energy_meV_per_formula_unit": [0.0, 14.6, 53.4, 111.2, 175.6, 233.2, 259.3, 233.2, 175.7, 111.1, 53.5, 14.8, 0.1], "largest_force_left_eV_per_A": 0.07}}, "top": {"r²SCAN+rVV10": {"a_A": 3.232, "c_A": 4.358, "c_over_a": 1.348, "mean_u": 0.5, "least_and_most_buckling_of_a_column_A": [0.0, 0.0], "volume_per_cation_site_A3": 19.72, "by_element": {"Al": {"coordination": 4.0, "bond_A": 1.893, "bader_charge_e": 2.52}, "In": {"coordination": 4.5, "bond_A": 2.103, "bader_charge_e": 1.66}, "N": {"coordination": 3.9, "bond_A": 1.903, "bader_charge_e": -2.45}}, "mean_stress_in_the_plane_GPa": -13.5}, "gap_eV": {"r²SCAN+rVV10": 3.35, "HSE06": 4.1}}}}, "lowest_free_path_found": {"search": "PET-MAD relaxed 10 paths, towards 1 reversed state. The one that was kept, by its r²SCAN+rVV10 top, began as the route by the layered hexagonal structure, taken by single columns. It has 22 high summits in PET-MAD, of which r²SCAN+rVV10 refined 1.", "barrier_meV_per_formula_unit": {"r²SCAN+rVV10": 78.3, "r²SCAN": 75.5, "PBEsol": 75.7, "LDA": 78.7, "HSE06": 75.8}, "r²SCAN+rVV10": {"barrier_eV_per_cell": 3.76, "barrier_over_the_lowest_uniform_one": 0.3, "columns_at_the_top": {"under a fifth of the way": 8, "on their way": 1, "over four fifths of the way": 15}}, "top": {"r²SCAN+rVV10": {"a_A": 3.232, "c_A": 4.986, "c_over_a": 1.542, "mean_u": 0.535, "least_and_most_buckling_of_a_column_A": [-0.6, 0.59], "volume_per_cation_site_A3": 22.56, "by_element": {"Al": {"coordination": 3.9, "bond_A": 1.915, "bader_charge_e": 2.5}, "In": {"coordination": 4.0, "bond_A": 2.138, "bader_charge_e": 1.57}, "N": {"coordination": 3.8, "bond_A": 1.923, "bader_charge_e": -2.42}}, "mean_stress_in_the_plane_GPa": 10.4}, "gap_eV": {"r²SCAN+rVV10": 3.3, "HSE06": 4.04}}}, "changes": {"from": "AlN with In on 8.33% of the cation sites, as a (0001) film at 0% biaxial strain", "the barrier to uniform reversal by the layered hexagonal structure, in meV per formula unit": {"r²SCAN+rVV10": -214.2, "r²SCAN": -209.9, "PBEsol": -206.9, "LDA": -216.4, "HSE06": -210.7, "methods_agree_on_the_sign": "yes"}, "the barrier on the lowest free path found, in meV per formula unit": {"r²SCAN+rVV10": -15.2, "r²SCAN": -13.8, "PBEsol": -15.9, "LDA": -16.9, "HSE06": -13.8, "methods_agree_on_the_sign": "yes"}, "the polarisation that reverses by the layered hexagonal structure, in μC/cm²": {"r²SCAN+rVV10": -13.7, "r²SCAN": -13.3, "PBEsol": -14.2, "LDA": -14.6, "methods_agree_on_the_sign": "yes"}}, "r²SCAN+rVV10_structure_at_the_top_by_the_layered_hexagonal_structure": {"cell_A": [[9.697, 0.0, 0.0], [0.0, 11.197, 0.0], [0.0, 0.0, 8.716]], "fractional_positions": {"Al": "0.9989 0.0016 0.9725; 0.1648 0.2502 0.9736; 0.0008 0.1668 0.2198; 0.1629 0.4162 0.2157; 0.9955 0.0016 0.4726; 0.1620 0.2500 0.4712; 0.9999 0.1670 0.7250; 0.1600 0.4155 0.7294; 0.9982 0.5001 0.9722; 0.1636 0.7502 0.9718; 0.0026 0.6657 0.2202; 0.1626 0.9155 0.2156; 0.9950 0.4999 0.4730; 0.1608 0.7501 0.4739; 0.0000 0.6653 0.7253; 0.1618 0.9163 0.7296; 0.3316 0.9997 0.9726; 0.5015 0.2457 0.9778; 0.3307 0.1683 0.2145; 0.5012 0.4121 0.2172; 0.5048 0.2452 0.4655; 0.3299 0.1652 0.7300; 0.3306 0.5014 0.9753; 0.4992 0.7520 0.9665; 0.3294 0.6704 0.2147; 0.5004 0.9205 0.2151; 0.5024 0.7521 0.4797; 0.3296 0.6732 0.7310; 0.5027 0.9182 0.7303; 0.6692 0.9999 0.9718; 0.8341 0.2489 0.9733; 0.6694 0.1648 0.2195; 0.8371 0.4121 0.2198; 0.6725 0.0000 0.4733; 0.8343 0.2488 0.4712; 0.6707 0.1626 0.7249; 0.8376 0.4141 0.7248; 0.6705 0.4986 0.9719; 0.8364 0.7519 0.9672; 0.8363 0.9203 0.2205; 0.6747 0.4987 0.4723; 0.8371 0.7523 0.4789; 0.6698 0.6696 0.7244; 0.8355 0.9180 0.7249", "In": "0.3319 0.9993 0.4724; 0.5002 0.4134 0.7235; 0.3313 0.5018 0.4709; 0.6674 0.6688 0.2224", "N": "0.0002 0.0030 0.2190; 0.1649 0.2504 0.2180; 0.9996 0.1655 0.4735; 0.1495 0.4105 0.4703; 0.9995 0.0022 0.7261; 0.1657 0.2501 0.7268; 0.9995 0.1670 0.9713; 0.1637 0.4161 0.9751; 0.9982 0.5010 0.2192; 0.1644 0.7497 0.2182; 0.9993 0.6638 0.4756; 0.1484 0.9106 0.4712; 0.9985 0.4999 0.7259; 0.1626 0.7519 0.7275; 0.9989 0.6655 0.9700; 0.1635 0.9164 0.9740; 0.3310 0.0008 0.2097; 0.5006 0.2445 0.2178; 0.3319 0.1827 0.4706; 0.5164 0.4091 0.4587; 0.3303 0.9979 0.7353; 0.5013 0.2308 0.7251; 0.3314 0.1677 0.9738; 0.5003 0.4149 0.9824; 0.3322 0.5014 0.2101; 0.4853 0.7592 0.2185; 0.3322 0.6847 0.4750; 0.5169 0.9127 0.4757; 0.3166 0.5083 0.7361; 0.4998 0.7510 0.7277; 0.3321 0.6696 0.9710; 0.5016 0.9189 0.9694; 0.6684 0.9991 0.2186; 0.8354 0.2475 0.2226; 0.6700 0.1641 0.4693; 0.8354 0.4137 0.4722; 0.6701 0.9989 0.7265; 0.8333 0.2488 0.7219; 0.6697 0.1658 0.9749; 0.8354 0.4136 0.9723; 0.6704 0.4862 0.2182; 0.8502 0.7589 0.2241; 0.6682 0.6662 0.4849; 0.8343 0.9175 0.4743; 0.6827 0.5058 0.7256; 0.8368 0.7528 0.7219; 0.6682 0.6680 0.9615; 0.8345 0.9170 0.9712"}}, "run_times": ["one route's r²SCAN+rVV10 relaxations and elastic bands in our DFT code, with starts and steps from PET-MAD (96 atoms): 478 s on 8 vCPUs (AMD EPYC).", "a search for paths with PET-MAD, and its r²SCAN+rVV10 saddles in our DFT code, 2 runs (96 atoms): 4,142 to 12,012 s each on 8 vCPUs (AMD EPYC, Intel Xeon).", "r²SCAN+rVV10 single points in our DFT code, with a search for lower electronic states and Bader charges (96 atoms): 883 s on 8 vCPUs (Intel Xeon).", "the phases, bands and saddle relaxed again in r²SCAN, in our DFT code, with steps from PET-MAD (96 atoms): 523 s on 8 vCPUs (Intel Xeon).", "r²SCAN single points in our DFT code, with a search for lower electronic states (96 atoms): 75 s on 8 vCPUs (Intel Xeon).", "the phases, bands and saddle relaxed again in PBEsol, in our DFT code, with steps from PET-MAD (96 atoms): 294 s on 8 vCPUs (Intel Xeon).", "PBEsol single points in our DFT code, with a search for lower electronic states (96 atoms): 99 s on 8 vCPUs (Intel Xeon).", "the phases, bands and saddle relaxed again in LDA, in our DFT code, with steps from PET-MAD (96 atoms): 531 s on 8 vCPUs (Intel Xeon).", "LDA single points in our DFT code, with a search for lower electronic states (96 atoms): 73 s on 8 vCPUs (Intel Xeon).", "HSE06 single points in our DFT code, with a search for lower electronic states (96 atoms): 884 s on 16 vCPUs (Intel Xeon).", "r²SCAN+rVV10 single points in our DFT code, with a search for lower electronic states and Berry phases (96 atoms): 505 s on 8 vCPUs (Intel Xeon).", "r²SCAN single points in our DFT code, with a search for lower electronic states and Berry phases (96 atoms): 140 s on 8 vCPUs (Intel Xeon).", "PBEsol single points in our DFT code, with a search for lower electronic states and Berry phases (96 atoms): 138 s on 8 vCPUs (Intel Xeon).", "LDA single points in our DFT code, with a search for lower electronic states and Berry phases (96 atoms): 67 s on 8 vCPUs (AMD EPYC)."]}